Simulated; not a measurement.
{"formula": "InP", "space_group": "P6_3mc", "property": "point defect", "of": {"defect": "interstitial P"}, "method": {"name": "r²SCAN+rVV10 supercell at one k-point, searched from several starting structures in PBEsol, corrected for its size, and set against HSE06's band edges", "program": "VASP 6.6.1, with our DFT code for the band edges and the permittivity, and pydefect 0.10.1 for the correction", "known_error": "This sort of defect wasn't checked systematically, but donors' levels deeper than 0.1 eV were 0.4 eV from measured ones on average, and anion vacancies' 0.6 eV; formation energies were 0.5 eV off for Schottky and Frenkel pairs, nearly all in halides, and a like calculation of neutral oxygen vacancies was 0.8 eV off."}, "notes": ["Charges from +3 to −3 were calculated, in a supercell of 48 atoms whose images lie 10.8 Å apart. There, at one mean-value k-point, away from Γ, VASP relaxed 27 defect structures with PBEsol, and then, with r²SCAN+rVV10, the best at each charge that the defect held. A relaxation stops, often at its first step in the second functional, once it is predicted to gain under 4 meV more in the first or 8 meV in the second, and that gain is counted. One that runs out of steps may have up to 50 meV left. The size correction (after Kumagai and Oba) uses a static permittivity of 11.8 to 12.5 by axis.", "The remaining notes are on the crystal's structure and ground state.", "The gap in r²SCAN+rVV10 is typically 20 to 30% too narrow, by our tests."], "caution": "Some of these results are doubtful; see the notes after them.", "values": {"host_band_gap_eV": 1.48, "stable_charges": [3, 1, 0, -1], "further_charges_may_be_stable": true, "transition_levels": [{"charges": "+3/+1", "above_valence_band_eV": 0.05, "below_conduction_band_eV": 1.43}, {"charges": "+1/0", "above_valence_band_eV": 0.67, "below_conduction_band_eV": 0.81}, {"charges": "0/-1", "above_valence_band_eV": 1.21, "below_conduction_band_eV": 0.27}], "formation_energy_with_fermi_level_at_valence_band_top_eV": {"+3": 1.98, "+2": 2.07, "+1": 2.08, "0": 2.75, "-1": 3.95}, "formation_energy_with_fermi_level_in_mid_gap_eV": 2.75, "growth_for_these_energies": {"favours_the_defect": "most", "chemical_potentials_from_elements_at_0_K_eV": {"P": 0.0}, "in_equilibrium_with": ["elemental P"]}, "opposite_growth": {"chemical_potentials_from_elements_at_0_K_eV": {"P": -0.7}, "in_equilibrium_with": ["elemental In"], "adds_to_formation_energy_eV": 0.7}, "unpaired_electrons": {"+3": 0, "+1": 0, "0": 1, "-1": 0}, "capture_of_a_carrier": {"charge_before": 1, "captures": "electron", "zero_phonon_line_eV": 0.81, "relaxation_energy_eV": 1.17, "mean_phonon_energy_meV": 9, "huang_rhys_factor": 125.9, "classical_barrier_to_nonradiative_capture_eV": 0.03, "emission_peak_if_radiative_eV": null, "emission_width_at_300_K_eV": null}}, "structure": {"cell": {"a": 4.155, "c": 6.82}, "sites": [["In", "2b", "1/3", "2/3", 0], ["P", "2b", "1/3", "2/3", 0.3745]], "relaxed_in": "r²SCAN+rVV10", "starting_structure": "a calculated one from the Open Quantum Materials Database"}, "ground_state": {"method": "r²SCAN+rVV10", "program": "our DFT code", "energy_above_hull_meV_per_atom": 0, "magnetic_order": "none"}, "notes_on_the_results": {"notes": ["Aligned by the mean electrostatic potential, HSE06's valence-band top lies 0.22 eV below r²SCAN+rVV10's, and its conduction-band bottom 0.12 eV above r²SCAN+rVV10's, whose gap is 1.13 eV with the supercell's settings. Unless it is said below, a deep level stays put while those edges move, so its depth changes by that edge's shift.", "The level (+3/+1) takes more than one electron at once, but there the charge +2 lies 0.04 eV higher, so near that a negative U isn't shown.", "At a charge of −1, it has 1 P at 2.20 Å and 2 In at 2.46 to 2.49 Å, and one P atom has moved 1.3 Å away from it. At a charge of 0, with one unpaired electron and 69% of the atoms' spin on two P, it has 1 P at 2.18 Å and 1 In at 2.49 Å, and one P atom has moved 1.3 Å away from it. At a charge of +1, it has 2 P at 2.20 to 2.24 Å and 1 In at 2.45 Å, and one In atom has moved 1.1 Å away from it. At a charge of +3, it has 3 P at 2.26 to 2.33 Å.", "At a charge of +1 the defect can capture an electron from the conduction-band bottom, which frees 0.81 eV. The atoms then move, by 16.9 amu^½ Å in mass-weighted distance, and give 1.17 eV to phonons, which is more than that, so it gives off no light. Of that relaxation, 0.04 eV is the correction for the cell's size, mostly for the ions' polarisation beyond it. The motion and its forces are only those within the cell. By the forces that set off that motion, the phonons' mean energy is 9 meV, and so the Huang–Rhys factor is 126. The two states' parabolas cross 0.03 eV up, which is the classical barrier to capture without light. Any error in HSE06's gap passes into these energies. Stiff modes rule the phonons' mean energy, so the Huang–Rhys factor is a lower bound. In our tests in GaN, this method's emission peaks were 0.15 to 0.9 eV too low.", "That near the valence-band top, and at so high a charge, (+3/+1) may not lie in the gap at all, given the error of the correction for the cell's size. The search stops at a charge of +3, though the defect has more electrons to lose. So a level may be missing, and the formation energy too high where the Fermi level is low.", "With the Fermi level at the valence-band top, the formation energy is 7.06 eV at a charge of −2 and 8.80 eV at −3. By these runs those charges are never stable, and in a larger cell the defect may not keep them.", "The size correction reaches 1.5 eV, so the energy at a charge of +3 is less sure. The level (+3/+1) lies inside r²SCAN's own valence band, and would leave the gap if it moved with that edge to HSE06's. Each charge's spin was chosen in PBEsol, at a k-point that splits degenerate levels, so a higher one may be the true one. Only the nearest neighbours are listed, so longer bonds may be left out.", "Another form of this crystal is 5 meV per atom lower, so this one may be unstable to a distortion that this supercell can't hold."]}, "run_times": {"this_property": ["Our DFT code, r²SCAN single point, 2 runs (4 atoms): 5 s (144 k-points) and 6 s (486 k-points) on 4 vCPUs (AMD EPYC).", "Our DFT code, r²SCAN single point with band energies, 3 runs (4 atoms): from 6 s (245 k-points, bands at 4 k-points) to 9 s (144 k-points, bands at 3 k-points) on 4 vCPUs, summing to 23 s.", "Our DFT code, HSE06 single point (4 atoms, 196 k-points): 13 s on 16 vCPUs (AMD EPYC).", "Our DFT code, r²SCAN DFPT Γ-point phonons, permittivity and Born charges with their ground state (4 atoms, 320 k-points, 847-point k-mesh for the density and further k-points of its own for the field's response): 73 s on 4 vCPUs (AMD EPYC).", "pydefect, finite-size charge corrections, 32 runs: 2 to 3 s each on 4 vCPUs (AMD EPYC), summing to 72 s.", "Its runs, timed or not, include those on the perfect crystal, and any on an element, but not those behind its hull of competing phases."]}}